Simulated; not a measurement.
{"formula": "C9H13N3OSSn", "space_group": "P2_1", "property": "relaxed structure and formation energy", "method": {"name": "r²SCAN+rVV10", "program": "dft", "known_error": "On molecular and organic crystals with hydrogen in our tests, none with a Hubbard U, it put 14 formation energies 0.1 eV per atom below their measured enthalpies, and made volumes 5% too small, on average. Its competing phases and elements may have used any of our builds. Put on one zero, their energies agreed within 0.13 meV per atom in nine of ten, but about one magnetic run in fifty ended in another state."}, "notes": ["DFT took every step of the relaxation. No distortion of lower symmetry was looked for, except any that an order of spins or orbitals brings, so the crystal may be unstable against one.", "The values with spin–orbit coupling rest on a further run, with no atom moved. All the others leave it out.", "The hull is built from a list of measured and predicted phases of these elements, in the same method. Most of those were relaxed by a learned potential and then loosely by DFT, which in a few left the potential's cell as it was.", "The formation energy leaves out zero-point energy, which matters with so much hydrogen.", "An organic compound can lie far above the hull and still keep, since its bonds change only over high barriers.", "The groups are judged by their atoms' distances, and leave out bonds to metals.", "A label such as N1 counts that element's sites, in the structure's order.", "Our list of phases has no other structure of this formula, so none was compared.", "The gap in r²SCAN+rVV10 is typically 20 to 30% too narrow, by our tests."], "caution": "Some of these results are doubtful; see the notes after them.", "structure": {"cell": {"a": 8.119, "b": 7.127, "c": 10.765, "beta": 98.58}, "sites": [["N", "2a", 0.0177, 0.0359, 0.4395], ["N", "2a", 0.0622, 0.5, 0.8846], ["N", "2a", 0.3567, 0.0307, 0.2787], ["H", "2a", 0.0178, 0.4601, 0.1869], ["H", "2a", 0.161, 0.6284, 0.3547], ["H", "2a", 0.1795, 0.2548, 0.7089], ["H", "2a", 0.1839, 0.8704, 0.6525], ["H", "2a", 0.3128, 0.1631, 0.6059], ["H", "2a", 0.381, 0.6274, 0.3576], ["H", "2a", 0.3377, 0.4145, 0.1432], ["H", "2a", 0.4015, 0.863, 0.7078], ["H", "2a", 0.2695, 0.4118, 0.3508], ["H", "2a", 0.3647, 0.3904, -0.0165], ["H", "2a", 0.361, 0.6155, 0.051], ["H", "2a", 0.3991, 0.264, 0.7531], ["H", "2a", 0.2599, 0.7375, 0.7898], ["Sn", "2a", 0.3091, 0.5395, 0.5882], ["C", "2a", 0.0025, 0.4756, 0.0861], ["C", "2a", 0.1009, 0.0065, 0.1343], ["C", "2a", 0.0992, 0.0316, 0.3601], ["C", "2a", 0.1229, 0.4826, 0.0096], ["C", "2a", 0.1942, 0.0246, 0.2591], ["C", "2a", 0.2764, 0.5542, 0.3882], ["C", "2a", 0.2979, 0.2717, 0.6743], ["C", "2a", 0.3068, 0.4747, 0.0497], ["C", "2a", 0.2856, 0.7837, 0.6982], ["O", "2a", 0.4236, 1.0441, 0.3981], ["S", "2a", 0.1925, -0.0087, 0.9997]], "relaxed_in": "r²SCAN+rVV10", "before_relaxation": {"source": "a measured one from the Crystallography Open Database", "space_group": "P2_1", "cell": {"a": 8.295, "b": 7.332, "c": 11.095, "beta": 100.12}, "sites": [["N", "2a", 0.0289, 0, 0.4233], ["N", "2a", 0.0639, 0.509, 0.8974], ["N", "2a", 0.3497, 0.013, 0.2628], ["H", "2a", 0.0318, 0.5222, 0.1803], ["H", "2a", 0.1615, 0.4749, 0.3838], ["H", "2a", 0.1751, 0.2704, 0.7186], ["H", "2a", 0.1981, 0.7818, 0.7095], ["H", "2a", 0.2946, 0.1679, 0.6469], ["H", "2a", 0.2995, 0.6199, 0.3807], ["H", "2a", 0.3301, 0.4898, 0.1506], ["H", "2a", 0.3308, 0.8659, 0.6413], ["H", "2a", 0.3419, 0.4114, 0.3835], ["H", "2a", 0.35, 0.3835, 0.0315], ["H", "2a", 0.352, 0.5973, 0.0324], ["H", "2a", 0.3613, 0.2533, 0.7755], ["H", "2a", 0.3843, 0.7647, 0.7664], ["Sn", "2a", 0.3231, 0.5093, 0.6054], ["C", "2a", 0.0081, 0.511, 0.0928], ["C", "2a", 0.0955, 0.008, 0.1229], ["C", "2a", 0.1029, 0.013, 0.3473], ["C", "2a", 0.1227, 0.495, 0.0219], ["C", "2a", 0.1913, 0.013, 0.2459], ["C", "2a", 0.2749, 0.503, 0.412], ["C", "2a", 0.2842, 0.268, 0.7008], ["C", "2a", 0.3052, 0.491, 0.0628], ["C", "2a", 0.3063, 0.7665, 0.6914], ["O", "2a", 0.4203, 0.9879, 0.3826], ["S", "2a", 0.1849, 0.014, 0.9939]]}}, "values": {"formation_energy_eV_per_atom": -0.017, "energy_above_hull_meV_per_atom": 319, "cohesive_energy_eV_per_atom": 4.43, "band_gap_eV": 2.25, "gap_is_direct": false, "least_direct_gap_eV": 2.28, "density_g_per_cm3": 1.78, "volume_Å3_per_atom": 11.0, "magnetic_order": "none", "formation_energy_with_spin_orbit_eV_per_atom": -0.017, "band_gap_with_spin_orbit_eV": 2.25, "least_direct_gap_with_spin_orbit_eV": 2.28, "covalent_groups_of_non_metals_per_formula_unit": {"C6H4N3OS": 1, "CH3": 3}, "dimensions_of_bonding": 1, "is_polar": true, "nearest_neighbours_Å": {"H–C": 1.08, "N–C": 1.16, "N–O": 1.32, "C–S": 1.71, "Sn–C": 2.13}, "neighbours": {"N1": "1 C at 1.16 Å and 1 Sn at 2.63 Å (C–N–Sn 127°)", "N2": "2 C at 1.31 and 1.37 Å (111° apart)", "N3": "1 C at 1.31 Å and 1 O at 1.32 Å (C–N–O 115°)", "H1, H2, H3, H4, H5, H6, H7, H8, H9, H10, H11, H12 and H13": "1 C at 1.08 to 1.09 Å", "Sn": "3 C at 2.13 Å, 1 O at 2.15 Å and 1 N at 2.63 Å [1 more N at 2.87 Å]", "C1": "1 H at 1.08 Å, 1 C at 1.37 Å and 1 S at 1.71 Å (C–C–S 111°)", "C2": "1 N at 1.31 Å, 1 C at 1.45 Å (N–C–C 122°) and 1 S at 1.73 Å", "C3": "1 N at 1.16 Å and 1 C at 1.42 Å (N–C–C 178°)", "C4 and C5": "1 N at 1.31 to 1.37 Å and 2 C at 1.37 to 1.49 Å", "C6, C7 and C9": "3 H at 1.09 Å and 1 Sn at 2.13 Å", "C8": "3 H at 1.09 Å and 1 C at 1.49 Å", "O": "1 N at 1.32 Å and 1 Sn at 2.15 Å (N–O–Sn 109°)", "S": "2 C at 1.71 and 1.73 Å (89° apart)"}, "lowest_mixture_of_other_formulas": [{"formula": "C", "share_of_atoms": 0.295}, {"formula": "NH3", "space_group": "P2_13", "share_of_atoms": 0.286, "formation_energy_eV_per_atom": -0.365, "structure_is_from": "the Materials Project"}, {"formula": "(NH4)2S", "space_group": "Fm-3m", "share_of_atoms": 0.196, "formation_energy_eV_per_atom": -0.377, "structure_is_from": "OQMD"}, {"formula": "CH4", "space_group": "I-43m", "share_of_atoms": 0.134, "formation_energy_eV_per_atom": -0.258, "structure_is_from": "the Materials Project"}, {"formula": "SnO2", "space_group": "P4_2/mnm", "share_of_atoms": 0.054, "formation_energy_eV_per_atom": -1.953, "structure_is_from": "the Materials Project"}, {"formula": "SnS", "space_group": "Pnma", "share_of_atoms": 0.036, "formation_energy_eV_per_atom": -0.522, "structure_is_from": "the Materials Project"}], "energy_above_that_mixture_meV_per_atom": 319}, "measured": ["The calculation began from the structure of COD 4338857 (Gerasimchuk et al., Inorganic chemistry, 2007, doi:10.1021/ic061354f)."], "notes_on_the_results": {"notes": ["The crystal's relaxation moved far from the starting structure.", "Its volume ends 7% smaller than in the measured structure from which it began. The calculation leaves out thermal and zero-point expansion.", "The strongest bonds, judged by their lengths, form chains, and the shortest contact between those is H–H at 2.33 Å. Between atoms other than H it is N–C at 3.45 Å.", "The formation energy is relative to N₂ molecules, H₂ molecules, grey Sn, graphite, O₂ molecules and orthorhombic S₈.", "No moments survive from a start with parallel spins.", "The band gap is indirect, from the zone-boundary point k = (0.5, 0, 0) to Γ. The least direct gap lies at Γ. Here k is in the reciprocal axes of the conventional cell."]}, "run_times": {"relaxation_and_ground_state": ["The learned potential PET-MAD, first guess at the structure, which DFT may not use (56 atoms): 89 s on 4 vCPUs (AMD EPYC).", "r²SCAN+rVV10 single point, 3 runs (56 atoms): from 9 s (12 k-points) to 19 s (18 k-points, spin-polarised) on 16 vCPUs, summing to 45 s.", "r²SCAN+rVV10 relaxation, 5 runs (56 atoms): from 25 s (72 k-points, 2 steps) to 70 s (18 k-points, 18 steps) on 16 vCPUs, summing to 3.7 min.", "r²SCAN+rVV10 single point with band energies, 2 runs (56 atoms, 18 k-points): 26 s (bands at 45 k-points) and 26 s (bands at 26 k-points) on 16 vCPUs (AMD EPYC).", "r²SCAN+rVV10+SOC single point with band energies (56 atoms, 12 k-points, bands at 12 k-points): 30 s on 16 vCPUs (AMD EPYC).", "Together these used 99 vCPU-minutes."]}}